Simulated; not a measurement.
{"formula": "LaNpBr6", "space_group": "P-6", "property": "relaxed structure and formation energy", "method": {"name": "r²SCAN+U (U = 1 eV on Np)", "program": "dft", "known_error": "On 18 oxides and halides of Np and Pu in our tests, each left out of the fit of its elements' energies, it missed measured formation enthalpies by 0.04 eV per atom on average, but, partly against estimated enthalpies, it put some halides 0.05 to 0.27 too low."}, "notes": ["A learned potential took the relaxation's first steps, and DFT finished it. No distortion of lower symmetry was looked for, except any that an order of spins or orbitals brings, so the crystal may be unstable against one.", "The values with spin–orbit coupling rest on a further run, with no atom moved and the spins started along c. All the others leave it out.", "The hull is built from a list of measured and predicted phases of these elements, in the same method. Most of those were relaxed by a learned potential and then loosely by DFT, which in a few left the potential's cell as it was.", "The energies of the metals with a U, and of O₂, F₂ and Cl₂, each have a shift that is fitted to measured formation enthalpies.", "In our tests on halides, partly against estimated enthalpies, the method favoured trivalent Np too much, by up to 0.25 eV per atom, which bears on the energy above the hull.", "A label such as Br1 counts that element's sites, in the structure's order.", "Our list of phases has no other structure of this formula, so none was compared.", "The moments on neptunium are the spins alone, without the orbital moment, which opposes the spin and is usually as large or larger. The real moments on neptunium, and their order, may be quite different, or they may vanish.", "Neptunium has no stable isotope, so this crystal is radioactive.", "The formation energy isn't corrected for spin–orbit coupling.", "In our tests on NpO₂ and PuO₂, the gap in r²SCAN+U was 0.9 to 1.4 eV too narrow (against the measured gaps in McCleskey et al., J. Appl. Phys. 113, 013515, 2013).", "With spin–orbit coupling a gap in r²SCAN+U is usually too narrow, so it needn't be nearer the real one than the gap without.", "r²SCAN+U can choose the wrong magnetic order, or give one to a crystal that really has none."], "caution": "Some of these results are doubtful; see the notes after them.", "values": {"formation_energy_eV_per_atom": -2.138, "energy_above_hull_meV_per_atom": 1, "band_gap_eV": 2.74, "gap_is_direct": false, "least_direct_gap_eV": 2.78, "density_g_per_cm3": 5.67, "volume_Å3_per_atom": 31.34, "magnetic_order": "ferromagnetic", "kind_of_order_is_decided_in_this_method": false, "net_moment_μB_per_formula_unit": 4.0, "band_gap_with_spin_orbit_eV": 2.48, "dimensions_of_bonding": 3, "is_polar": false, "nearest_neighbours_Å": {"Np–Br": 3.07, "La–Br": 3.1}, "neighbours": {"La": "9 Br (6 at 3.10 and 3 at 3.20 Å) [LaBr₉ tricapped trigonal prism]", "Np": "9 Br (6 at 3.07 and 3 at 3.17 Å) [NpBr₉ tricapped trigonal prism]", "Br1": "2 Np at 3.07 Å and 1 La at 3.20 Å", "Br2": "2 La at 3.10 Å and 1 Np at 3.17 Å"}, "lowest_mixture_of_other_formulas": [{"formula": "LaBr3", "space_group": "P6_3/m", "share_of_atoms": 0.5, "formation_energy_eV_per_atom": -2.303, "structure_is_from": "the Materials Project"}, {"formula": "NpBr3", "space_group": "P6_3/m", "share_of_atoms": 0.5, "formation_energy_eV_per_atom": -1.975, "structure_is_from": "the Materials Project"}], "energy_above_that_mixture_meV_per_atom": 1}, "structure": {"cell": {"a": 8.046, "c": 4.472}, "sites": [["La", "1a", 0, 0, 0], ["Np", "1d", "1/3", "2/3", 0.5], ["Br", "3j", 0.0562, 0.4226, 0], ["Br", "3k", 0.2803, 0.249, 0.5]], "relaxed_in": "r²SCAN+U (U = 1 eV on Np)", "before_relaxation": {"source": "a calculated one from the Open Quantum Materials Database", "space_group": "P-6", "cell": {"a": 7.987, "c": 4.491}, "sites": [["La", "1a", 0, 0, 0], ["Np", "1d", "1/3", "2/3", 0.5], ["Br", "3j", 0.0568, 0.4238, 0], ["Br", "3k", 0.2822, 0.2512, 0.5]]}}, "notes_on_the_results": {"notes": ["Another state ties with parallel spins, which are shown by convention.", "The lowest orders that were compared lie within 1 meV per magnetic atom of each other, so in this method the crystal would order only below about 10 K, if at all, unless other pairs of spins couple more strongly.", "Through its 9 Br, La shares faces with 2 La, and edges with 6 Np. Through its 9 Br, Np shares faces with 2 Np, and edges with 6 La.", "The formation energy is relative to double hcp La, Np's fitted energy and solid Br₂.", "The magnetic order is undecided, since the lowest states are too close to rank with confidence.", "The gap depends on the order: in r²SCAN+U and on the same k-points, another state, with opposed spins and no net moment, has a gap that is 0.17 eV wider.", "An order of the f orbitals shifts atoms by up to 0.02 Å, which is averaged out in the structure that is given.", "Occupations of the f shells' natural orbitals, out of 1 for each spin, with U = 1 eV on Np: Np, majority 1.00 × 4, 0.03 × 3 and minority 0.02 × 5, 0.01 × 2. These 5f orbitals are found without spin–orbit coupling, which would mix them, so the real states are combinations of them.", "The electrons with a U may settle in several states, and this is the lowest that a search found in this cell. The orbitals with a U have less symmetry than the starting structure, and the atoms were free to follow.", "The band gap is indirect, from a point near k = (0.3, 0.35, 0.07) to Γ. Both edges of the gap belong to the majority spin. The least direct gap within one spin lies at a point near k = (0.3, 0.35, 0.03). Here k is in the reciprocal axes of the conventional cell."]}, "run_times": {"relaxation_and_ground_state": ["The learned potential PET-OMat, first guess at the structure, which DFT may not use (8 atoms): 8 s on 4 vCPUs (Intel Xeon).", "r²SCAN+U single point, 10 runs (spin-polarised): from 15 s (8 atoms, 24 k-points, light settings) to 4.3 min (8 atoms, 36 k-points) on 4 vCPUs (Intel Xeon), summing to 13 min.", "r²SCAN+U single point, 2 runs (16 atoms, 24 k-points, spin-polarised, light settings): 15 to 16 s each on 16 vCPUs (Intel Xeon).", "r²SCAN+U search for the lowest filling of the orbitals, 3 runs (8 atoms, 16 k-points, spin-polarised, light settings): 17 to 69 s each on 4 vCPUs (Intel Xeon), summing to 1.9 min.", "r²SCAN+U relaxation, 3 runs (8 atoms, spin-polarised): from 1.7 min (36 k-points, 2 steps) to 3.6 min (36 k-points, 6 steps) on 4 vCPUs (Intel Xeon), summing to 8.8 min.", "r²SCAN+U relaxation, 2 runs (spin-polarised, 2 steps): 72 s (8 atoms, 162 k-points) and 1.7 min (16 atoms, 81 k-points) on 16 vCPUs (Intel Xeon).", "r²SCAN+U single point with band energies, 3 runs (8 atoms, 162 k-points, spin-polarised): from 41 s (bands at 37 k-points) to 60 s (bands at 69 k-points) on 16 vCPUs (Intel Xeon), summing to 2.6 min.", "r²SCAN+U single point with band energies (8 atoms, 36 k-points, bands at 15 k-points, spin-polarised): 49 s on 4 vCPUs (Intel Xeon).", "r²SCAN+U+SOC single point with band energies, 2 runs (8 atoms, 36 k-points): 77 s (bands at 15 k-points) and 5.0 min (with a search for the band edges over many further k-points) on 16 vCPUs (Intel Xeon).", "Together these used 4.9 vCPU-hours."]}}